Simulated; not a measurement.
{"formula": "Ca3Ag(CO3)4", "space_group": "C2", "property": "band gap", "method": {"name": "HSE06, without phonons or spin–orbit coupling", "program": "dft", "known_error": "In our tests HSE06 and r²SCAN disagreed on which magnets are half-metals, as on Co₂MnSi and Co₂FeSi, and we have no test of one spin's gap against measurement."}, "notes": ["HSE06 exaggerates a metal's splitting of the spins, and can make a half-metal of one that really has no such gap, or no moments.", "The calculation keeps the crystal's symmetry, so it could miss a gap that needs orbitals or charges to order, or atoms to pair.", "The remaining notes are on the crystal's structure and ground state.", "Without a U, r²SCAN can turn an insulating oxide or halide with moments into a metal.", "r²SCAN can give a metal moments that are too large, or that the real one lacks, and can choose the wrong order."], "caution": "The crystal's structure or ground state is in some doubt; see the notes after the results.", "structure": {"cell": {"a": 8.142, "b": 10.087, "c": 6.53, "beta": 109.71}, "sites": [["Ag", "2a", 0, 0, 0], ["Ca", "2a", 0, 0.4932, 0], ["Ca", "4c", 0.2382, 0.7807, 0.5257], ["C", "2b", 0, 0.0414, 0.5], ["C", "2b", 0, 0.5172, 0.5], ["C", "4c", 0.2407, 0.7509, 0.0216], ["O", "2b", 0, 0.6442, 0.5], ["O", "2b", 0, 0.9147, 0.5], ["O", "4c", 0.0593, 0.4534, 0.3699], ["O", "4c", 0.0704, 0.1049, 0.3809], ["O", "4c", 0.173, 0.8104, 0.1495], ["O", "4c", 0.1988, 0.3177, 0.1016], ["O", "4c", 0.2436, 0.6237, 0.0216]], "relaxed_in": "r²SCAN", "starting_structure": "a calculated one from the Alexandria database"}, "values": {"band_gap_eV": 0.0, "gap_of_one_spin_eV": 5.71, "sizes_of_the_largest_moments_within_atomic_spheres_μB": {"Ag": 0.36, "O": 0.11}}, "ground_state": {"method": "r²SCAN", "program": "dft", "energy_above_hull_meV_per_atom": 43, "band_gap_eV": 0.0, "magnetic_order": "ferromagnetic"}, "notes_on_the_results": {"notes": ["The bands touch, cross or nearly do, so any gap is under 0.05 eV.", "The band edges aren't followed once the gap has closed, so how far the bands overlap or have crossed is unknown.", "It is a half-metal in HSE06: the majority spin has a gap of 5.71 eV, with the Fermi level about 0.3 eV above the gap's lower edge.", "In r²SCAN it is a half-metal too.", "The remaining notes are on the crystal's structure and ground state.", "The crystal's relaxation began in space group R32 with 20 atoms in the primitive cell, and didn't keep that symmetry."]}, "run_times": {"this_property": ["HSE06 single point with band energies (20 atoms, 64 k-points, bands at 1 k-point, spin-polarised): 6.0 min on 16 vCPUs (AMD EPYC).", "PBEsol+U single point (20 atoms, 12 k-points, spin-polarised): 13 s on 4 vCPUs (AMD EPYC).", "HSE06 single point (20 atoms, 64 k-points, spin-polarised): 17 min on 16 vCPUs (Intel Xeon).", "Together these used 6.2 vCPU-hours."]}}